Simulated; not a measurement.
{"step": "O–H → H on another O, sought towards the channel's middle, in a cell of charge +1", "site": "one of the stack's own O atoms", "place": "2.5 Å into the amorphous In₃GaZn₂O₈ from interface 1, amorphous In₃GaZn₂O₈ under amorphous HfO₂", "stack": "amorphous HfO₂ on amorphous In₃GaZn₂O₈", "series": ["a proton's hop in amorphous In₃GaZn₂O₈, towards the channel's middle, in a stack of amorphous HfO₂ on amorphous In₃GaZn₂O₈, by its depth at interface 1, amorphous In₃GaZn₂O₈ under amorphous HfO₂"], "model": "The clean cell has 260 atoms and is 11.0 × 11.0 Å in the plane. It repeats 14 Å of amorphous In₃GaZn₂O₈ and 12 Å of amorphous HfO₂, with no vacuum. The periodic stack has 14 Å of amorphous In₃GaZn₂O₈ and 12 Å of amorphous HfO₂, with two abrupt interfaces and no hydrogen. Both glasses were melted and quenched together, with walls to keep their cations from mixing, on the learned potential NEP89, and then annealed on the learned potential PET-MAD, while a restraint kept the layers from polarising along the normal. This one was chosen from 8 that r²SCAN relaxed, by their energies, gaps, built-in fields and odd coordinations. It was quenched as InGaZnO₄, and In then replaced half of the Ga, evenly in depth and on the sites with more neighbours. r²SCAN aged it by keeping whichever of 812 local disturbances lowered it, and relaxed its atoms and its period at a fixed area. The glass rearranged on that replacement, with atoms moving by up to 2.3 Å, so a site may have other neighbours than in the InGaZnO₄ stack. The disorder of so small a cell leaves a built-in field of about 0.4 V/nm in the amorphous In₃GaZn₂O₈, in r²SCAN. It is one model of many possible local structures.", "method": "Plane-wave PAW DFT in our DFT code, with waves that fade out about a cutoff of 510 eV and end at 561, the one k-point (¼, ¼, ¼) and 0.01 eV of Gaussian smearing. A model of springs sketched routes for this step, with its possible partners and the sides from which they meet. A learned potential followed those, and proposed 3 routes. The meta-GGA r²SCAN took a single point at each one's top, and relaxed the ends of the lowest 1, with all atoms free in a fixed lattice. It ran a climbing-image nudged elastic band of five inner images on 1 of them. The screened hybrid HSE06 then relaxed that route's ends and band again. The values in the double range-separated hybrid HISS are single points on HSE06's structures. A charge's periodic images are removed by this study's own solution of Komsa and Pasquarello's model for layered dielectrics. A band edge is the bulk's in the same functional, lined up by the potential in its layer. Every functional's start, top and end were solved with a search for lower electronic states. This is one step at one site of one model, and another mechanism can be lower. The energies have no vibrations, tunnelling or temperature.", "known_errors": "Against 10 measured activation energies of H₂'s reaction with dangling bonds and of the H's loss, with zero-point terms, HSE06 was 0.35 eV off on average (16% of their size). That missed our marks, but beat predicting no change between like cases. The others' mean misses were: HISS 0.36 eV (17%), r²SCAN 0.39 eV (18%). At the Si and Ge of a channel, its barriers counted from H₂ in the gas were on average 0.33 eV too low (21%), and its energies to free an H atom 0.48 eV too high (18%). Some of the measured barriers count from H₂ dissolved in the oxide, which could move that first error by 0.1 eV (6%) either way. Those are all in Si, SiGe, SiC or SiO₂, and no other material's, passivant's or step's energy was checked. In 162 cases drawn at random, a wider search from another seed found a top over 0.1 eV lower in r²SCAN for 11, by up to 1.05 eV (65% of its barrier). In 124 cases, VASP's r²SCAN barrier on the same structures differed by 0.01 eV on average (0.9%).", "conventions": "The reaction energy is the end's less the start's. Each is this route's own local minimum, with the reactants or the products side by side, and their lowest form can lie well under it. Atoms keep their numbers in the clean stack, but for added ones and the site's own H, which follow those, and z runs across the layers. Each near atom is given in one periodic image, so a bond may cross the cell's edge. An IAO charge is an atom's charge in our DFT code's intrinsic atomic orbitals. This thin cell's gap is wider than the bulk's, so it can hold a carrier on atoms that it would leave in a thick layer.", "bonds_in_HSE06": {"broken": ["O114–H261"], "formed": ["In34–O114", "O209–H261"]}, "barrier_eV": {"HSE06": 0.28, "HISS": 0.32, "r²SCAN": 0.29}, "reverse_barrier_eV": {"HSE06": 0.84, "HISS": 0.87, "r²SCAN": 0.87}, "reaction_energy_eV": {"HSE06": -0.56, "HISS": -0.55, "r²SCAN": -0.59}, "agreement_of_the_functionals": {"spread_of_the_barrier": "0.04 eV, or 14% of HSE06's barrier", "all_give_the_reaction_energy_one_sign": true}, "paths": {"HSE06": {"distance_along_it_angstrom": [0.0, 0.63, 1.09, 1.57, 2.05, 2.53, 3.01], "uncorrected_energy_eV": [0.0, 0.29, 0.14, -0.05, -0.3, -0.5, -0.55], "lengths_angstrom": {"In34–O114": [3.11, 3.0, 2.98, 2.76, 2.43, 2.24, 2.19], "O114–H261": [0.98, 1.27, 1.7, 2.02, 2.25, 2.49, 2.6], "O209–H261": [1.7, 1.14, 0.99, 0.97, 0.97, 0.99, 1.01]}}, "r²SCAN": {"distance_along_it_angstrom": [0.0, 0.68, 1.09, 1.64, 2.1, 2.56, 3.04], "uncorrected_energy_eV": [0.0, 0.29, 0.16, -0.09, -0.34, -0.53, -0.59], "lengths_angstrom": {"In34–O114": [3.1, 2.99, 2.97, 2.7, 2.4, 2.24, 2.19], "O114–H261": [0.98, 1.28, 1.67, 2.03, 2.24, 2.47, 2.59], "O209–H261": [1.78, 1.15, 1.0, 0.97, 0.98, 1.0, 1.01]}}}, "hydrogen's_vibrations_in_r²SCAN": {"moving_atoms_with_all_others_held": ["H261"], "harmonic_modes_per_cm": {"start": [829, 1108, 3241], "top": ["756i", 1406, 1636], "end": [980, 1303, 2734]}, "zero_point_energy_to_add_eV": {"barrier": {"H": -0.132, "D": -0.094}, "reverse_barrier": {"H": -0.122, "D": -0.087}, "reaction_energy": {"H": -0.01, "D": -0.007}}}, "rates": {"about": "Estimates as (kT/h) exp(−barrier/kT), with any zero-point term above, and with no entropy or tunnelling. They are for atoms that already lie as at that end, so the supply of a reactant isn't in them. A barrier under 0.15 eV has none, nor has a path with no top between its ends, or an end that is held or that lies over a dip. The isotope ratio is from the harmonic partition functions of the modes above. An error of 0.1 eV is a factor of 18 at 125 °C, and of 6 at 400 °C.", "forward at 125 °C": {"log10_per_second": {"HISS": 10.5, "r²SCAN": 10.9}, "spread_in_decades": 0.4, "rate_over_that_with_D_for_every_moving_H": 3.4}, "forward at 400 °C": {"log10_per_second": {"HISS": 11.7, "r²SCAN": 12.0}, "spread_in_decades": 0.3, "rate_over_that_with_D_for_every_moving_H": 2.2}, "reverse at 125 °C": {"log10_per_second": {"HSE06": 3.8, "HISS": 3.5, "r²SCAN": 3.5}, "spread_in_decades": 0.3, "rate_over_that_with_D_for_every_moving_H": 3.0}, "reverse at 400 °C": {"log10_per_second": {"HSE06": 7.8, "HISS": 7.5, "r²SCAN": 7.5}, "spread_in_decades": 0.3, "rate_over_that_with_D_for_every_moving_H": 2.0}}, "electrons_in_HSE06": {"gap of amorphous In₃GaZn₂O₈, eV": 2.26, "start": {"iao_charges": {"H261": 0.36, "O114": -0.91, "O209": -0.98}}, "top": {"iao_charges": {"H261": 0.35, "O114": -0.99, "O209": -0.92}}, "end": {"iao_charges": {"H261": 0.36, "O114": -0.96, "O209": -0.87}}}, "ends_in_HSE06": {"start": [{"atom": "H261", "bonds_angstrom": {"O114": 0.983}}, {"atom": "O114", "bonds_angstrom": {"H261": 0.983, "Zn51": 1.983, "In23": 2.21}, "bond_angles_degrees": [95.2, 100.0, 119.3]}, {"atom": "O209", "bonds_angstrom": {"Zn59": 1.907, "In33": 2.086, "In34": 2.097}, "bond_angles_degrees": [109.4, 123.2, 125.9]}], "end": [{"atom": "H261", "bonds_angstrom": {"O209": 1.006}}, {"atom": "O114", "bonds_angstrom": {"Zn51": 1.944, "In23": 2.1, "In34": 2.189, "In33": 2.197}, "bond_angles_degrees": [94.4, 97.4, 98.6, 101.5, 101.9, 152.0]}, {"atom": "O209", "bonds_angstrom": {"H261": 1.006, "Zn59": 1.994, "In33": 2.21, "In34": 2.291}, "bond_angles_degrees": [87.8, 91.0, 95.3, 110.0, 112.8, 153.1]}]}, "near_atoms_in_HSE06_angstrom": {"start": {"H261": [0.13, 0.2, 0.4], "O209": [-0.32, -0.55, -1.06], "O114": [0.86, 0.25, 1.06], "In33": [0.88, -1.91, -0.02], "In34": [0.41, 1.25, -1.85], "Zn51": [0.39, 2.05, 1.74], "Zn59": [-2.05, -0.9, -1.77], "O104": [-2.24, -1.5, 0.95], "O95": [0.36, 2.82, -0.14], "In23": [2.92, 0.63, 0.35], "O79": [2.69, -1.16, -0.74], "O213": [0.36, -2.76, 1.74], "O257": [-1.29, 1.77, 2.53], "O196": [2.41, 1.81, -1.46], "O188": [-1.42, 1.79, -2.55], "O115": [1.38, -0.13, -3.26], "O259": [3.21, -0.87, 1.89], "O197": [1.3, -3.3, -1.59], "O80": [-3.67, 0.07, -1.4], "O121": [-2.39, -2.83, -1.72], "Ga19": [-2.43, -3.24, 0.22], "In28": [-4.1, -0.47, 0.64], "O113": [1.55, 2.3, 3.22], "O236": [-2.01, -0.78, -3.8], "Zn60": [2.15, -1.6, 3.45], "In29": [-0.64, -3.85, -2.28]}, "top, those over 0.1 Å from the start": {"H261": [0.0, 0.0, 0.0], "O209": [-0.32, -0.48, -0.98], "O114": [0.89, 0.22, 0.89], "In33": [1.03, -1.89, 0.06], "Zn51": [0.38, 1.88, 1.7]}, "end, those over 0.1 Å from the start": {"H261": [-1.19, -0.93, -0.18], "O209": [-0.64, -0.94, -1.02], "O114": [0.95, 0.35, 0.53], "In33": [1.08, -1.79, 0.07], "In34": [0.36, 1.07, -1.45], "Zn51": [0.43, 1.84, 1.67], "Zn59": [-2.34, -1.09, -2.05], "In23": [3.02, 0.68, 0.33], "O79": [2.87, -1.15, -0.77], "O188": [-1.32, 1.71, -2.46], "O115": [1.26, -0.16, -3.03], "O121": [-2.59, -2.98, -1.7], "O236": [-2.08, -0.8, -3.95], "In29": [-0.63, -3.78, -2.19]}}, "run_times": ["r²SCAN relaxation in our DFT code (260 atoms): 135 s on 16 vCPUs (AMD EPYC).", "r²SCAN single point with a search for lower states in our DFT code, 4 runs (260 to 261 atoms): 209 to 292 s each on 32 vCPUs (AMD EPYC).", "sketches of the reaction's routes from a model of springs: 5 s on 2 vCPUs (AMD EPYC).", "searches for saddles and their ends with a learned potential, and not DFT (261 atoms): 19 s on one shared H100.", "r²SCAN single point in our DFT code, 3 runs (261 atoms): 88 to 109 s each on 16 vCPUs (AMD EPYC).", "r²SCAN relaxation of a reaction's end in our DFT code, 2 runs (261 atoms): 186 to 210 s each on 16 vCPUs (AMD EPYC).", "r²SCAN elastic band in our DFT code (261 atoms): 735 s on 32 vCPUs (AMD EPYC).", "HSE06 relaxation in our DFT code (260 atoms): 35 s on one H200.", "HSE06 single point with a search for lower states in our DFT code (260 atoms): 1,199 s on 32 vCPUs (AMD EPYC).", "HSE06 relaxation of a reaction's end in our DFT code (261 atoms): 20 s on one H100.", "HSE06 relaxation of a reaction's end in our DFT code (261 atoms): 24 s on one H200.", "HSE06 elastic band in our DFT code (261 atoms): 4,060 s on 60 vCPUs (Intel Xeon).", "HSE06 single point with a search for lower states in our DFT code, 3 runs (261 atoms): 60 to 63 s each on one H200.", "HISS single point with a search for lower states in our DFT code, 2 runs (261 atoms): 79 to 96 s each on one H200.", "HISS single point with a search for lower states in our DFT code (260 atoms): 1,479 s on 32 vCPUs (AMD EPYC).", "HISS single point with a search for lower states in our DFT code (261 atoms): 107 s on one H100.", "r²SCAN displacements of hydrogen in our DFT code, 3 runs (261 atoms): 364 to 435 s each on 16 vCPUs (AMD EPYC, Intel Xeon)."]}